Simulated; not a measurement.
{"formula": "CdZnSe2", "space_group": "Pmn2_1", "property": "point defect", "of": {"defect": "Cd on Zn's site"}, "method": {"name": "r²SCAN+rVV10 supercell at one k-point, searched from several starting structures in PBEsol, corrected for its size, and set against HSE06's band edges", "program": "VASP 6.6.1, with our DFT code for the band edges and the permittivity, and pydefect 0.10.1 for the correction", "known_error": "This sort of defect wasn't checked systematically, but donors' levels deeper than 0.1 eV were 0.4 eV from measured ones on average, and anion vacancies' 0.6 eV; formation energies were 0.5 eV off for Schottky and Frenkel pairs, nearly all in halides, and a like calculation of neutral oxygen vacancies was 0.8 eV off."}, "notes": ["Charges from +2 to −2 were calculated, in a supercell of 48 atoms whose images lie 9.9 Å apart. There, at one mean-value k-point, away from Γ, VASP relaxed 15 defect structures with PBEsol, and then, with r²SCAN+rVV10, the best at each charge that the defect held. A relaxation stops, often at its first step in the second functional, once it is predicted to gain under 4 meV more in the first or 8 meV in the second, and that gain is counted. One that runs out of steps may have up to 50 meV left. The size correction (after Kumagai and Oba) uses a static permittivity of 9.4 to 9.8 by axis.", "An electron that might trap itself beside it wasn't sought. Only the nearest neighbours are listed, so longer bonds may be left out.", "The remaining notes are on the crystal's structure and ground state.", "The gap in r²SCAN+rVV10 is typically 20 to 30% too narrow, by our tests."], "values": {"host_band_gap_eV": 1.85, "stable_charges": [0], "transition_levels": [], "formation_energy_with_fermi_level_at_valence_band_top_eV": {"0": 0.01}, "formation_energy_with_fermi_level_in_mid_gap_eV": 0.01, "growth_for_these_energies": {"favours_the_defect": "most", "chemical_potentials_from_elements_at_0_K_eV": {"Cd": 0.0, "Zn": -0.2}, "in_equilibrium_with": ["the phases into which the crystal would decompose, in its place", "solid CdSe from the Materials Project", "solid ZnSe from the Materials Project"]}}, "structure": {"cell": {"a": 4.119, "b": 7.26, "c": 6.751}, "sites": [["Cd", "2a", 0, 0.0935, 0], ["Zn", "2a", 0, 0.4228, 0.4973], ["Se", "2a", 0, 0.1042, 0.6106], ["Se", "2a", 0, 0.4351, 0.1325]], "relaxed_in": "r²SCAN+rVV10", "starting_structure": "a calculated one from the Alexandria database"}, "ground_state": {"method": "r²SCAN+rVV10", "program": "our DFT code", "energy_above_hull_meV_per_atom": 17, "magnetic_order": "none"}, "notes_on_the_results": {"notes": ["Aligned by the mean electrostatic potential, HSE06's valence-band top lies 0.29 eV below r²SCAN+rVV10's, and its conduction-band bottom 0.25 eV above r²SCAN+rVV10's, whose gap is 1.31 eV with the supercell's settings. Unless it is said below, a deep level stays put while those edges move, so its depth changes by that edge's shift.", "The defect is neutral at every Fermi level, with no level in the gap.", "At a charge of 0, it has 4 Se at 2.60 to 2.63 Å, where Zn had 4 Se at 2.44 to 2.48 Å.", "These energies put the crystal 17 meV per atom above its competing phases of other formulas, which is within the functional's error, so it is taken as level with them, which narrows the chemical potentials' range or fixes them.", "The remaining notes are on the crystal's structure and ground state.", "Another structure of this formula, one built by analogy in space group I-42d, lies 13 meV per atom below the crystal."]}, "run_times": {"this_property": ["Our DFT code, r²SCAN single point, 2 runs (8 atoms): 6 s (54 k-points) and 13 s (180 k-points) on 4 vCPUs (AMD EPYC).", "Our DFT code, r²SCAN single point with band energies, 3 runs (8 atoms): from 7 s (54 k-points, bands at 4 k-points) to 16 s (108 k-points, bands at 4 k-points) on 4 vCPUs (AMD EPYC), summing to 36 s.", "Our DFT code, HSE06 single point (8 atoms, 108 k-points): 83 s on 16 vCPUs (AMD EPYC).", "Our DFT code, r²SCAN DFPT Γ-point phonons, permittivity and Born charges with their ground state (8 atoms, 128 k-points, further k-points of its own for the field's response): 2.5 min on 16 vCPUs (AMD EPYC).", "pydefect, finite-size charge corrections, 12 runs: 2 s each on 4 vCPUs (AMD EPYC), summing to 24 s.", "Its runs, timed or not, include those on the perfect crystal, and any on an element, but not those behind its hull of competing phases."]}}